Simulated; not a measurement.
{"formula": "LaAg5", "space_group": "P6/mmm", "property": "plasma frequency and Fermi velocity", "method": {"name": "r²SCAN", "program": "The DFT code and BoltzTraP2 26.3.1", "known_error": "In our tests on 28 metals, its plasma frequencies missed the measured ones by 13% in the median and were mostly too high, most of all in the magnets Fe and FeSn, at 1.7 and 2.6 times the measured."}, "notes": ["BoltzTraP2 interpolated the bands from 144 irreducible k-points. The sums over the Fermi surface are at 300 K, without spin–orbit coupling. The plasma frequency is Drude's, unscreened. All electrons are taken to have one mean free path λ, which isn't calculated. Correlations that make electrons heavier are left out."], "caution": "The crystal's structure or ground state is in some doubt; see the notes after the results.", "values": {"plasma_frequency_eV": 4.88, "rms_fermi_velocity_1e5_m_per_s": 6.7, "resistivity_times_mean_free_path_1e-16_ohm_m2": 14.5, "lowest_plasma_frequency_eV": 4.36, "highest_plasma_frequency_eV": 5.12, "resistivity_times_mean_free_path_along_best_axis_1e-16_ohm_m2": 13.6, "resistivity_times_mean_free_path_along_worst_axis_1e-16_ohm_m2": 16.7}, "structure": {"cell": {"a": 4.712, "c": 6.73}, "sites": [["La", "1a", 0, 0, 0], ["Ag", "1b", 0, 0, 0.5], ["Ag", "4h", "1/3", "2/3", 0.2921]], "relaxed_in": "r²SCAN", "starting_structure": "a calculated one from the Alexandria database"}, "ground_state": {"method": "r²SCAN", "program": "dft", "energy_above_hull_meV_per_atom": 83, "magnetic_order": "none"}, "notes_on_the_results": {"notes": ["The plasma frequency is 5.12 eV in the ab plane and 4.36 along c, with a root mean square of 4.88. On their own k-mesh, these sums have 0.44 states per eV and atom at the Fermi level.", "The resistivity times λ is 13.6 × 10⁻¹⁶ Ω m² in the ab plane and 16.7 along c, with a harmonic mean of 14.5.", "The remaining notes are on the crystal's structure and ground state.", "Another structure of this formula, one from Alexandria in space group F-43m, lies 75 meV per atom below the crystal."]}, "run_times": {"this_property": ["r²SCAN single point with band energies, 2 runs (6 atoms, 486 k-points): 15 s (bands at 56 k-points) and 18 s (bands at 144 k-points) on 4 vCPUs (Intel Xeon).", "r²SCAN single point with band energies (6 atoms, 486 k-points, bands at 320 k-points): 10 s on 16 vCPUs (Intel Xeon).", "BoltzTraP2, band interpolation and Boltzmann transport, 2 runs (6 atoms, 4 bands): 8 s (144 irreducible k-points) and 9 s (56 irreducible k-points) on 4 vCPUs (AMD EPYC).", "Together these used 6.0 vCPU-minutes."]}}